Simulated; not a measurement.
{"formula": "Hf2NbSi2", "space_group": "P4/mbm", "property": "surface energy and work function", "of": {"face": "(1 1 0)", "terminations": ["Hf, with 2 Nb at 0.72 Å beneath it as cut", "Si, with Hf2Si2 at 1.20 Å beneath it as cut"]}, "method": {"name": "r²SCAN on a slab", "program": "dft", "known_error": "In our r²SCAN tests, work functions were 0.2 eV too low on average and up to 0.7 (37 faces of 16 crystals), and five elements' mean surface energies within 21% of measurement; compounds' are untested."}, "notes": ["The surface stress is rough: in our test on one face of a metal, it went from 0.8 to 1.9 N/m with the mesh and the thickness.", "The cut breaks 16.8 Hf–Si (2.67 to 2.78 Å), 14.0 Hf–Hf (3.38 to 3.56 Å), 11.2 Hf–Nb (3.12 Å) and 11.2 Nb–Si (2.70 Å) bonds per nm², for the two new faces together.", "The slab's two sides differ, so its energy and stress are their means, and any pair of numbers is in the order of the terminations.", "The slab is bare and stoichiometric. A learned potential (PET-OMat) chose its cut and starting positions, from which r²SCAN relaxed it, with its middle held. A reconstruction may have been missed, and no other thickness was tried.", "The values leave out spin–orbit coupling."], "values": {"mean_surface_energy_J_per_m2": 2.7, "work_function_eV": [4.19, 4.66], "mean_tensile_surface_stress_averaged_over_directions_N_per_m": 2.5, "outer_atoms_move_out_from_slab_middle_A": [{"Hf": -0.14}, {"Si": -0.07}]}, "structure": {"cell": {"a": 6.818, "c": 3.707}, "sites": [["Hf", "4g", 0.1755, 0.6755, 0], ["Nb", "2b", 0, 0, 0.5], ["Si", "4h", 0.3752, 0.8752, 0.5]], "relaxed_in": "r²SCAN", "starting_structure": "a calculated one from the Open Quantum Materials Database", "slab": {"atoms": 30, "thickness_A": 14.5, "surface_cell": {"a": 3.71, "b": 9.64, "gamma": 90.0}}}, "ground_state": {"method": "r²SCAN", "program": "dft", "energy_above_hull_meV_per_atom": 0, "magnetic_order": "none"}, "notes_on_the_results": {"notes": ["Another cut of this face gives 2.57 J/m², as the mean of its two sides."]}, "run_times": {"this_property": ["The learned potential PET-OMat, first guess at the structure, which DFT may not use (10 atoms): 7 s on 4 vCPUs (Intel Xeon).", "The learned potential PET-OMat, screening and relaxations of candidate slabs, 4 runs (at most 112 atoms): from 44 s (1 face) to 1.8 min (11 faces) on 16 vCPUs, summing to 4.3 min.", "r²SCAN relaxation in a fixed cell, 5 runs (cell with vacuum): from 49 s (20 atoms, 60 k-points, 5 steps) to 2.8 min (50 atoms, 24 k-points, 6 steps) on 16 vCPUs (Intel Xeon), summing to 8.4 min.", "r²SCAN single point, 9 runs: from 12 s (10 atoms, 1,200 k-points) to 3.7 min (50 atoms, 48 k-points, cell with vacuum) on 16 vCPUs, summing to 15 min.", "r²SCAN single point (10 atoms, 1,248 k-points): 2.5 min on 4 vCPUs (Intel Xeon Platinum 8223CL).", "Together these used 7.4 vCPU-hours.", "These runs were for 5 cuts of its faces together."]}}